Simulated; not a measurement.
{"formula": "EuZnIO6", "space_group": "P312", "property": "orbital make-up of the electronic states", "method": {"name": "r²SCAN, with Löwdin's projections of the states", "program": "our DFT code", "known_error": "In our tests on 61 crystals, our DFT code and VASP agreed within 0.05 eV on a centre and 1 point on a share nine times in ten, but another choice of orbitals often changes a share by 10 to 60% of itself, and typically moves a centre by 0.1 eV, or by 0.3 for an early metal's d and 0.7 for a metal's p."}, "notes": ["Our DFT code projects the states on free atoms' orbitals, made orthogonal by Löwdin's method, and our own script averages over energy, so counts and shares are approximate.", "A shell's centre is the mean energy of the middle 80% of its filled states, over all its element's atoms, and its marks are the means around their 10% and 90% points. Its count includes its share of the bonds, so a formally empty shell has one too.", "What a shell has below the lowest energy that is counted, as in the 2s bands of N, O and F, is left out, so its count can be short.", "In our tests against measurement (in arXiv:1505.05245 and arXiv:2007.11150), r²SCAN put the d states of Zn and Cd 1.6 to 3.2 eV too high.", "Energies are from the valence-band top, and states are counted down to −12 eV, or −17 for Zn 3d. A shell may have gaps between its marks, so its centre is a mean and needn't be a level. Weight in a distant band can pull a mark far out, and the centre too.", "The shares of the highest filled and the lowest empty state are means over any states that are degenerate with them. Those within 0.3 eV can differ, since a flatter band nearby can outweigh that state.", "The rest of the states lies in shells that aren't named, such as most elements' outer s, or in no orbital, as between the atoms. Most metals' empty p shells aren't projected on, so their neighbours' counts and shares take in part of that weight.", "The d shell of Eu is wide enough to take in part of the neighbours' states, so its weight in the filled states can be too high.", "These states are calculated without spin–orbit coupling, which would split Eu 4f and I 5p.", "The remaining notes are on the crystal's structure and ground state.", "r²SCAN puts Eu's filled 4f levels too high, which narrows the gap of a compound of divalent Eu or closes it, and its volume can be 5% too small. It also binds trivalent Eu too weakly, by about 0.6 eV for each Eu atom beyond its usual error, in our test against measurement.", "Beside the open 4f shell of trivalent Ce, Eu or Yb, the gap in r²SCAN usually opens at the 4f levels, and was 4 to 8 times too narrow in our tests on five oxides.", "r²SCAN can choose the wrong magnetic order, or give one to a crystal that really has none."], "caution": "The crystal's structure or ground state is in some doubt; see the notes after the results.", "values": {"filled_shells": {"Eu 5d": {"electrons_per_atom": 1.1, "centre_eV": -3.42, "lower_mark_eV": -7.0, "upper_mark_eV": -1.0}, "Eu 4f": {"electrons_per_atom": 6.2, "centre_eV": -1.11, "lower_mark_eV": -1.9, "upper_mark_eV": -0.5}, "Zn 3d": {"electrons_per_atom": 9.9, "centre_eV": -4.13, "lower_mark_eV": -5.1, "upper_mark_eV": -1.8}, "I 5p": {"electrons_per_atom": 1.4, "centre_eV": -6.46, "lower_mark_eV": -6.7, "upper_mark_eV": -4.8}, "O 2p": {"electrons_per_atom": 5.0, "centre_eV": -2.69, "lower_mark_eV": -6.1, "upper_mark_eV": -0.6}}, "shares_within_0.3_eV_of_the_valence_band_top_percent": {"O 2p": 71, "Eu 4f": 13, "Zn 3d": 12, "Eu 5d": 1, "the rest": 2}, "shares_within_0.3_eV_of_the_conduction_band_bottom_percent": {"Eu 4f": 82, "O 2p": 15, "Zn 3d": 1, "the rest": 2}, "shares_of_the_highest_filled_state_percent": {"O 2p": 72, "Eu 4f": 14, "Zn 3d": 12, "the rest": 1}, "shares_of_the_lowest_empty_state_percent": {"Eu 4f": 92, "O 2p": 6, "the rest": 2}, "other_spins_edge_below_the_valence_band_top_eV": 0.19, "other_spins_edge_above_the_conduction_band_bottom_eV": 2.68, "top_and_bottom_have_opposite_spins": false}, "structure": {"cell": {"a": 5.205, "c": 4.961}, "sites": [["Eu", "1a", 0, 0, 0], ["Zn", "1d", "1/3", "2/3", 0.5], ["I", "1f", "2/3", "1/3", 0.5], ["O", "6l", 0.377, 0.0291, 0.716]], "relaxed_in": "r²SCAN", "starting_structure": "a guess, made by putting other elements into another crystal's structure, and relaxing or resizing it with learned potentials"}, "ground_state": {"method": "r²SCAN", "program": "our DFT code", "energy_above_hull_meV_per_atom": 0, "magnetic_order": "ferromagnetic"}, "notes_on_the_results": {"notes": ["The remaining notes are on the crystal's structure and ground state.", "Its Eu has a moment of about 6 μB, which marks it as trivalent, or nearly so. The real trivalent ion has no moment in its ground state, since its orbital moment, which is left out here, cancels its spin. r²SCAN also puts its one empty majority-spin 4f level at or just above the Fermi level, which closes any real gap or makes it far too narrow.", "A distortion to a lower symmetry strains the crystal by up to 0.6% and shifts atoms by up to 0.01 Å, which is averaged out in the structure that is given."]}, "run_times": {"this_property": ["Our DFT code, r²SCAN single point with density of states (9 atoms, 294 k-points, 1,859-point k-mesh for the density of states, spin-polarised): 1.7 min on 16 vCPUs (Intel Xeon)."]}}